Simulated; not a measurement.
{"formula": "ZnAs", "space_group": "Pbca", "property": "relaxed structure and ground state", "method": {"name": "SCAN", "program": "VASP 6.6.1", "in_general": "The crystal is relaxed with density functional theory in VASP, a plane-wave PAW code, using SCAN, a meta-GGA functional, with spin. DFT starts from a learned potential's guess (PET-MAD or PET-OMat) where that lies near the starting structure, and from the starting structure too where the guess goes far. A few collinear magnetic orders are tried wherever a moment survives, and the relaxation keeps the starting symmetry unless such an order lowers it. All this is at 0 K, for perfectly ordered crystals, without zero-point energy, spin–orbit coupling, a Hubbard U or long-range dispersion forces. VASP gives the energies, forces and stresses, and our own optimiser moves the atoms and the cell, with the stress corrected for the finite cutoff."}, "values": {"volume_Å3_per_atom": 19.18, "density_g_per_cm3": 6.07, "formation_energy_eV_per_atom": -0.152, "band_gap_eV": 0.52, "least_direct_gap_eV": 0.93, "magnetic_order": "none"}, "structure": {"cell": {"a": 5.656, "b": 7.2, "c": 7.534}, "sites": [["Zn", "8c", 0.038, 0.1145, 0.1328], ["As", "8c", 0.1363, 0.5744, 0.8984]], "relaxed_in": "SCAN", "starting_structure": "a measured one from the Crystallography Open Database", "before_relaxation": {"space_group": "Pbca", "cell": {"a": 5.673, "b": 7.275, "c": 7.557}, "sites": [["Zn", "8c", 0.0414, 0.1202, 0.1355], ["As", "8c", 0.1382, 0.5727, 0.8992]]}}, "measured": ["Measured at 300 K: a = 5.673 Å, b = 7.275 Å and c = 7.557 Å (Fischer et al., Inorganic Chemistry, 2014; COD 4340532). The relaxed volume is 1.6% smaller. In the measured cell, the relaxed fractional coordinates put every atom within 0.05 Å of its measured place. One Zn atom's nearest Zn in the measured crystal lies at 2.73 Å, and in the relaxed one those two lie 2.63 Å apart. Either the calculation or the measurement may be at fault, since published coordinates are often much less sure than the cell."], "notes_on_the_results": {"notes": ["Relaxed ZnAs: space group Pbca, 16 atoms in the primitive cell, 19.18 Å³ per atom, 6.07 g/cm³", "Neighbours: Zn has 4 As at 2.46 to 2.66 Å and 1 Zn at 2.63 Å [ZnAs₄, with angles of 89 to 132°]. As has 1 As at 2.42 Å and 4 Zn at 2.46 to 2.66 Å.", "Formation energy: −0.152 eV per atom, from hcp Zn (space group P6_3/mmc) and grey As (space group R-3m).", "Magnetism: no moments survive from a start with parallel spins.", "Band gap (SCAN): 0.52 eV, indirect, from a point near k = (0.45, 0, 0) to a point near k = (0.27, 0.24, 0.12). At their nearest, the two edges' k-points lie 0.30 Å⁻¹ apart. The least direct gap is 0.93 eV, at a point near k = (0.47, 0, 0). Here k is in the reciprocal axes of the conventional cell."]}, "run_times": {"this_calculation": ["VASP, SCAN single point (16 atoms, 16 k-points, spin-polarised, light settings): 12 min on 4 vCPUs (Intel Xeon).", "VASP, SCAN single point, 2 runs (16 atoms): 5.5 min (72 k-points) and 7.6 min (96 k-points) on 16 vCPUs (AMD EPYC).", "The learned potential PET-OMat, finite-difference Hessian to precondition DFT's relaxation (16 atoms): 13 s on 4 vCPUs (AMD EPYC).", "VASP, SCAN relaxation (16 atoms, 36 k-points, 8 steps): 23 min on 16 vCPUs (AMD EPYC).", "VASP, SCAN single point with band energies (16 atoms, 72 k-points, bands at 192 k-points): 28 min on 16 vCPUs (AMD EPYC).", "Together these used 18 vCPU-hours."]}}